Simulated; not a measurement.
{"formula": "CaMn5P3", "space_group": "Cmcm", "property": "electric field gradients and quadrupole couplings", "method": {"name": "r²SCAN", "program": "dft", "known_error": "In our tests on 74 crystals, none a known magnet or with a U, 83 quadrupole couplings lay typically 10% from the measured ones, but small ones can be far off, and in four salts with nearly degenerate d orbitals Fe's Mössbauer splittings were mostly 1.6 to 3 times too large."}, "notes": ["The gradients are for atoms at rest. Vzz is the tensor's principal value of largest size. A coupling is the size of eQVzz/h, for the isotope's tabulated quadrupole moment Q (Stone, IAEA, INDC(NDS)-0833, 2021). A site's number counts its element's sites in the structure's order.", "The remaining notes are on the crystal's structure and ground state.", "A non-collinear magnetic order, of which none was calculated, may be lower.", "r²SCAN can give a metal moments that are too large, or that the real one lacks, and can choose the wrong order.", "r²SCAN's large moments on Mn made several metals' volumes over 5% too large in our tests."], "caution": "Some of these results are doubtful; see the notes after them.", "structure": {"cell": {"a": 3.751, "b": 12.588, "c": 11.638}, "sites": [["Ca", "4c", 0, 0.1707, 0.25], ["Mn", "4a", 0, 0, 0], ["Mn", "8f", 0, 0.1953, 0.5587], ["Mn", "8f", 0, 0.4456, 0.1435], ["P", "4c", 0, 0.8719, 0.25], ["P", "8f", 0, 0.3803, 0.5547]], "relaxed_in": "r²SCAN", "starting_structure": "a calculated one from the Alexandria database"}, "values": {"sites": {"Ca": {"Vzz_1e21_V_per_m2": -1.06, "asymmetry": 0.98, "isotope": "43Ca", "quadrupole_coupling_size_MHz": 1.04, "highest_NQR_line_MHz": 0.2}, "Mn1": {"Vzz_1e21_V_per_m2": 4.55, "asymmetry": 0.66, "Vzz_axis": "at 64° to its shortest bond (to P)", "isotope": "55Mn", "quadrupole_coupling_size_MHz": 36.3, "highest_NQR_line_MHz": 10.2}, "Mn2": {"Vzz_1e21_V_per_m2": -3.76, "asymmetry": 0.47, "Vzz_axis": "towards a neighbouring P", "isotope": "55Mn", "quadrupole_coupling_size_MHz": 30.0, "highest_NQR_line_MHz": 8.65}, "Mn3": {"Vzz_1e21_V_per_m2": 3.49, "asymmetry": 0.27, "isotope": "55Mn", "quadrupole_coupling_size_MHz": 27.9, "highest_NQR_line_MHz": 8.25}, "P1": {"Vzz_1e21_V_per_m2": 1.15, "asymmetry": 0.67}, "P2": {"Vzz_1e21_V_per_m2": -2.5, "asymmetry": 0.2}}}, "ground_state": {"method": "r²SCAN", "program": "dft", "energy_above_hull_meV_per_atom": 89, "magnetic_order": "ferrimagnetic", "kind_of_order_is_decided_in_this_method": false}, "notes_on_the_results": {"notes": ["By Löwdin's projections, Mn1's d orbitals hold 5.77 electrons, and dxy + dx²−y² − (dxz + dyz)/2 − dz² is +0.06, with z along the axis of Vzz; Mn2's d orbitals hold 5.80 electrons, and dxy + dx²−y² − (dxz + dyz)/2 − dz² is −0.08, with z along the axis of Vzz; Mn3's d orbitals hold 5.83 electrons, and dxy + dx²−y² − (dxz + dyz)/2 − dz² is +0.10, with z along the axis of Vzz. These counts move charge from anions to cations, so they compare only between sites with like neighbours, and to about 0.03 electron. A positive imbalance makes Vzz more positive, but uneven p orbitals, which aren't counted, often outweigh it.", "At Ca, P1 and P2, a coarser mesh of k-points may change the gradient by up to a quarter, or by 0.04 × 10²¹ V/m² where it is small.", "The gradients are those of the magnetic state, whose order, uneven filling of the orbitals or slight distortion can give a site a gradient or an asymmetry that the structure's symmetry forbids. Where it makes a site's atoms differ, the largest is given. Vzz runs from +2.02 to +3.49 at Mn3 and from −2.50 to −0.95 at P2. An NQR line leaves out the hyperfine field of that order, which would split it.", "Where the asymmetry is near 1, Vzz's sign and axis say little.", "The remaining notes are on the crystal's structure and ground state.", "The magnetic order is undecided, since the lowest states are too close to rank with confidence.", "In its magnetic order, a distortion shifts atoms by up to 0.06 Å, which is averaged out in the structure that is given."]}, "run_times": {"this_property": ["r²SCAN single point with electric field gradients, 2 runs (18 atoms, spin-polarised): 1.9 min (800 k-points) and 3.0 min (324 k-points) on 16 vCPUs.", "r²SCAN single point (18 atoms, 324 k-points, spin-polarised): 3.1 min on 16 vCPUs (Intel Xeon).", "Together these used 2.1 vCPU-hours."]}}